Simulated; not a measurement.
{"formula": "GaAlTe2", "space_group": "P-6m2", "property": "point defect", "of": {"defect": "Te vacancy", "site": ["Te", "2i", "2/3", "1/3", 0.144]}, "method": {"name": "HSE06 supercell at one k-point, with the atoms held where r²SCAN+rVV10 left them after a search in PBEsol, and corrected for its size", "program": "VASP 6.6.1, with our DFT code for the band gap and the permittivities, and pydefect 0.10.1 for the correction", "known_error": "Seven anion vacancies' levels were 0.5 eV from measured ones on average."}, "notes": ["Only the nearest neighbours are listed, so longer bonds may be left out.", "The remaining notes are on the crystal's structure and ground state.", "Without spin–orbit coupling, a narrow gap in r²SCAN+rVV10 of a compound of Sb, Te, Hg or Tl can be too wide as well as too narrow."], "caution": "Some of these results are doubtful; see the notes after them.", "structure": {"cell": {"a": 4.076, "c": 17.142}, "sites": [["Ga", "2g", 0, 0, 0.0708], ["Al", "2h", "1/3", "2/3", 0.4253], ["Te", "2g", 0, 0, 0.3513], ["Te", "2i", "2/3", "1/3", 0.144]], "relaxed_in": "r²SCAN+rVV10", "starting_structure": "a calculated one, made by putting other elements into a structure from the Materials Project or the Crystallography Open Database and relaxing it with the learned potential PET-OMat"}, "values": {"host_band_gap_eV": 1.2, "stable_charges": [0, -1, -2], "transition_levels": [{"charges": "0/-1", "above_valence_band_eV": 0.66, "below_conduction_band_eV": 0.54}, {"charges": "-1/-2", "above_valence_band_eV": 0.9, "below_conduction_band_eV": 0.3}]}, "ground_state": {"method": "r²SCAN+rVV10", "program": "our DFT code", "energy_above_hull_meV_per_atom": 14, "magnetic_order": "none"}, "notes_on_the_results": {"notes": ["Charges from +2 to −2 were calculated, in a supercell of 56 atoms whose images lie 10.8 Å apart. There, at one mean-value k-point, away from Γ, VASP relaxed 16 defect structures with PBEsol, and then, with r²SCAN+rVV10, the best at each charge that the defect held. A relaxation stops, often at its first step in the second functional, once it is predicted to gain under 4 meV more in the first or 8 meV in the second, and that gain is counted. One that runs out of steps may have up to 50 meV left. The size correction (after Kumagai and Oba) uses a static permittivity taken as 6.7 to 10.7 by axis. In our DFT code's perturbation theory with r²SCAN a polar vibration is too near zero in frequency to fix the permittivity, and that vibration is taken as real and very soft. Of two sites it is on the one that is lowest at a charge of 0, by 0.26 eV in PBEsol. Its other charges were started only there, and on another site its levels may differ.", "VASP then ran HSE06 on three of the defect's structures and on the perfect cell, with the atoms held. Those are the states that were stable in r²SCAN or might become so, and the hybrid hasn't tested any other charge. The valence-band top is the perfect cell's highest level, moved by r²SCAN's step from its k-point to the true top, and the gap of 1.2 eV is HSE06's by our DFT code. These values leave out spin–orbit coupling, which narrows the ground state's gap by 0.08 eV.", "As the Fermi level rises through the gap, the defect's charge goes from 0 to −1, then −2. (0/−1) lies 0.66 eV above the valence-band top and 0.54 eV below the conduction-band bottom. (−1/−2) lies 0.90 eV above the valence-band top and 0.30 eV below the conduction-band bottom. No positive state was found to be stable in the gap.", "Counting from the valence-band top, the study from r²SCAN+rVV10's energies, in the same gap, has (0/−1) at 0.57 eV; (−1/−2) at 0.81 eV. Not all of that study's levels are settled.", "At a charge of 0, its 3 nearest Ga (at first 2.67 Å away) move by 0.2 to 0.6 Å inwards. At a charge of −1, with one unpaired electron and 50% of the atoms' spin on three Ga, its 3 nearest Ga (at first 2.67 Å away) move by 0.4 to 0.7 Å inwards. At a charge of −2, one Ga atom nearby moves 1.1 Å towards the site, and then has 3 Ga at 2.49 to 2.61 Å, while 2 other Ga atoms move 0.6 Å towards the site.", "That near the conduction-band bottom, and at so high a charge, (−1/−2) may not lie in the gap at all, given the error of the correction for the cell's size.", "The remaining notes are on the crystal's structure and ground state.", "The crystal lies 14 meV per atom above another structure of this formula, one from our own calculations in space group Cm."]}, "run_times": {"this_property": ["Our DFT code, r²SCAN single point, 2 runs (8 atoms): 11 s (72 k-points) and 16 s (243 k-points) on 4 vCPUs (AMD EPYC).", "Our DFT code, r²SCAN single point with band energies, 2 runs (8 atoms, 128 k-points): 17 s (bands at 18 k-points) and 32 s (bands at 79 k-points) on 4 vCPUs (AMD EPYC).", "Our DFT code, HSE06 single point with band energies (8 atoms, 98 k-points, bands at 2 k-points): 73 s on 16 vCPUs (AMD EPYC).", "Our DFT code, r²SCAN single point with band energies (8 atoms, 98 k-points, bands at 4 k-points): 9 s on 4 vCPUs (AMD EPYC).", "Our DFT code, r²SCAN DFPT Γ-point phonons, permittivity and Born charges with their ground state (8 atoms, 128 k-points, 363-point k-mesh for the density and further k-points of its own for the field's response): 65 s on 16 vCPUs (AMD EPYC).", "pydefect, finite-size charge corrections, 17 runs: 2 to 4 s each on 4 vCPUs (AMD EPYC), summing to 49 s.", "Its runs, timed or not, include those on the perfect crystal, and the semilocal search for the defect's structures."]}}